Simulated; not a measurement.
{"formula": "RhPd4Al5", "space_group": "P4/mmm", "property": "orbital make-up of the electronic states", "method": {"name": "r²SCAN, with Löwdin's projections of the states", "program": "our DFT code", "known_error": "In our tests on 61 crystals, our DFT code and VASP agreed within 0.05 eV on a centre and 1 point on a share nine times in ten, but another choice of orbitals often changes a share by 10 to 60% of itself, and typically moves a centre by 0.1 eV, or by 0.3 for an early metal's d and 0.7 for a metal's p."}, "notes": ["Our DFT code projects the states on free atoms' orbitals, made orthogonal by Löwdin's method, and our own script averages over energy, so counts and shares are approximate.", "A shell's centre is the mean energy of the middle 80% of its filled states, over all its element's atoms, and its marks are the means around their 10% and 90% points. Its count includes its share of the bonds, so a formally empty shell has one too.", "Energies are from the Fermi level, and states are counted down to −12 eV, or −17 for Al 3p. A shell may have gaps between its marks, so its centre is a mean and needn't be a level. Weight in a distant band can pull a mark far out, and the centre too.", "Densities of states are of both spins, and are converged to about 5%, except beside narrow peaks and in dips. Those at the Fermi level are averaged over about 0.1 eV, so beside a steep edge they take in its tail.", "The rest of the states lies in shells that aren't named, such as most elements' outer s, or in no orbital, as between the atoms. Most metals' empty p shells aren't projected on, so their neighbours' counts and shares take in part of that weight."], "structure": {"cell": {"a": 3.011, "c": 15.451}, "sites": [["Rh", "1a", 0, 0, 0], ["Pd", "2g", 0, 0, 0.1972], ["Pd", "2g", 0, 0, 0.3992], ["Al", "1d", 0.5, 0.5, 0.5], ["Al", "2h", 0.5, 0.5, 0.0964], ["Al", "2h", 0.5, 0.5, 0.2985]], "relaxed_in": "r²SCAN", "starting_structure": "a calculated one from the Alexandria database"}, "values": {"filled_shells": {"Rh 4d": {"electrons_per_atom": 8.5, "centre_eV": -3.43, "lower_mark_eV": -5.8, "upper_mark_eV": -1.8}, "Pd 4d": {"electrons_per_atom": 9.4, "centre_eV": -4.19, "lower_mark_eV": -6.1, "upper_mark_eV": -2.3}, "Al 3p": {"electrons_per_atom": 2.2, "centre_eV": -4.46, "lower_mark_eV": -8.1, "upper_mark_eV": -0.8}}, "states_at_the_fermi_level_per_eV_per_atom": 0.34, "mean_states_per_eV_per_atom_in_ranges_from_the_fermi_level": {"−1.5 to 0 eV": 0.34, "−0.3 to 0 eV": 0.32, "0 to 0.3 eV": 0.36, "0 to 1.5 eV": 0.27}, "shares_at_the_fermi_level_percent": {"Al 3p": 42, "Pd 4d": 25, "Rh 4d": 17, "the rest": 16}, "states_at_the_fermi_level_per_eV_per_atom_of_its_element": {"Rh 4d": 0.58, "Pd 4d": 0.21, "Al 3p": 0.29}}, "ground_state": {"method": "r²SCAN", "program": "our DFT code", "energy_above_hull_meV_per_atom": 38, "magnetic_order": "none"}, "notes_on_the_results": {"notes": ["Within 1.5 eV of the Fermi level the density of states, per eV and atom and averaged over about 0.1 eV, is highest (0.49) at −0.95 eV. It stays above half of that from −1.28 to +0.93 eV. Within 1.5 eV of the Fermi level it is lowest (0.16) at the lower end of that range."]}, "run_times": {"this_property": ["Our DFT code, r²SCAN single point with density of states (10 atoms, 432 k-points, 2,420-point k-mesh for the density of states): 14 s on 16 vCPUs (AMD EPYC)."]}}